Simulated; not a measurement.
{"formula": "YIr3B4", "space_group": "P6_3/m", "property": "optical response and colour of a metal", "method": {"name": "r²SCAN", "program": "dft", "known_error": "In our tests on 21 metals, its reflectance near 633 nm missed the measured one by 4 percentage points in the median, but by 19 to 28 in copper, TiN and AuAl₂, and in an earlier test by 38 in VN."}, "notes": ["The spectrum is that of independent particles, without local fields or spin–orbit coupling. The free electrons' damping isn't calculated, but taken as 0.1 eV. The transitions between bands are smeared by 0.1 eV, and their lifetimes, which would smooth peaks and dips, are left out.", "A reflectance is a flat surface's at normal incidence, and the colour is that of its mirror reflection in daylight. They and ε are means over polarisations. The film is free-standing and has that mean ε, and the sunlight is AM1.5G. The sphere is far smaller than the wavelength, and a value for a range is a mean over photon energy. The dip is the lowest clear local minimum from 390 to 750 nm, and its place is only rough.", "The lowest plasmon is taken as the first energy at which ε₁ rises through zero with an ε₂ under 2, or under 5 if that zero is sharp. The strongest peak of energy loss can lie far higher. Over 8 eV ε₁ often grazes zero, so the plasmon can be many eV wide, and another zero could have counted. Its energy hasn't been tested against measurement."], "structure": {"cell": {"a": 7.7, "c": 3.527}, "sites": [["Y", "2c", "1/3", "2/3", 0.25], ["Ir", "6h", 0.3256, 0.0712, 0.25], ["B", "2b", 0, 0, 0], ["B", "6h", 0.4455, 0.3952, 0.25]], "relaxed_in": "r²SCAN", "starting_structure": "a guess, made by putting other elements into another crystal's structure, and relaxing or resizing it with learned potentials"}, "values": {"unscreened_plasma_energy_of_free_electrons_eV": 2.03, "least_unscreened_plasma_energy_over_polarisations_eV": 1.79, "polarisation_of_plasmon_and_onset": "along c", "lowest_plasmon_eV": 9.46, "interband_onset_eV": null, "reflectance_percent": {"450 nm": 50, "550 nm": 48, "633 nm": 49, "650 nm": 48}, "permittivity_at_633_nm": {"ε1": 21, "ε2": 18}, "dip_in_reflectance": {"wavelength_nm": 400, "reflectance_percent": 45}, "interband_ε2": {"0.5 eV": 28, "0.75 eV": 20, "1 eV": 13, "1.25 eV": 9.9, "1.5 eV": 12, "2 eV": 19, "3 eV": 17, "5 eV": 13}, "colour_CIELAB": {"L*": 75, "a*": -1, "b*": -1, "C*": 2}, "sunlight_absorbed_by_an_opaque_piece_percent": 53, "daylight_through_a_10_nm_film_percent": 20, "width_of_hyperbolic_range_eV": 0.0, "absorption_of_a_small_sphere_in_water_um2_per_um3": {"400 to 700 nm": 7.6, "700 to 1350 nm": 3.3}, "mean_interband_ε2_from_800_to_2500_nm": 15}, "ground_state": {"method": "r²SCAN", "program": "dft", "energy_above_hull_meV_per_atom": 90, "magnetic_order": "none"}, "notes_on_the_results": {"notes": ["The free electrons' plasma energy is 2.03 eV (1.8 across c and 2.4 along c). The plasmon is given for light polarised along c, where the crystal conducts best. That polarisation's ε₁ first rises through zero at 0.71 eV, but with an ε₂ of 37 that is too damped to count as a plasmon. The lowest zero that is sharp, or has little loss, is the plasmon at 9.46 eV.", "Up to 8 eV, the mean ε₂ of the transitions between bands has a local peak of 24 at 2.6 eV. For light polarised along c, the ε₂ of the transitions between bands is already over 1 at 0.3 eV, the lowest energy that is looked at, so no onset is given. A clear window, in which it stays under 1 just above the plasmon, is looked for only where the plasmon lies under 5 eV.", "At 633 nm, depending on the polarisation, it reflects 48% across c and 51% along c, a contrast of 3 points.", "Between 0.5 and 5 eV, a small sphere of it in water absorbs with its most prominent peak at 1.08 eV, where its cross-section for each volume is 5.7 μm² per μm³ and ε is −0.36 + 8.0i for the polarisation that absorbs most. By 5 eV that cross-section has risen further, to 40. The sphere's plasmon needs ε₁ near −3.5 and a small ε₂.", "From 6.73 eV to 7.95 eV, ε₁ is negative for one polarisation and positive for another, and that is the widest of several such stretches. But to count as hyperbolic it has to be larger in size than ε₂ in both, and no such range is 0.05 eV wide. Within that stretch it comes nearest at 7.52 eV, where ε is −0.90 + 7.3i across c and 0.77 + 7.3i along c."]}, "run_times": {"this_property": ["r²SCAN single point with independent-particle optics (16 atoms, 432 k-points, 175 bands, k·p interpolation between the k-points): 3.6 min on 4 vCPUs (Intel Xeon)."]}}